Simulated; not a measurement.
{"formula": "CaMg6NiO8", "space_group": "P4/mmm", "property": "lattice thermal conductivity", "of": {"temperature_K": 600}, "method": {"name": "the phonons' Boltzmann equation with three-phonon, four-phonon and isotope scattering but none by spins, and wave-like tunnelling between branches, on forces from r²SCAN+U", "program": "The DFT code, phono3py 4.13 and FourPhonon 1.3, with our own scripts for the force constants", "known_error": "In our test of r²SCAN near 300 K on 7 crystals with such strongly damped phonons, it was typically a factor of 1.4 from the measured value, and mostly too low. None of those was a metal or a magnet, or held hydrogen."}, "notes": ["Ca and Mg are ordered here on sites with like surroundings, over which a real sample may mix them at random. The conductivity is the ordered model's. Scattering by disorder is left out, so the disordered alloy's may be several times lower, above all where it mixes unlike masses.", "The conductivity is a mean over directions, for the perfect lattice as it is at 0 K, whether or not that survives to this temperature.", "The force constants were fitted to the forces in 34 randomly displaced supercells, with Born charges found by perturbation theory with PBEsol+U, on the crystal as relaxed in that, with a U of 6.2 eV on Ni.", "The forces are those of the antiferromagnetic state that was calculated, at 0 K. Heat that the spins carry is left out, and so is their scattering of phonons. That scattering would lower the lattice's part, above all where the spins are disordered. In our test at 300 K, MnF₂, MnO and MnTe, and NiO and Fe₂O₃ with a U, came out at 0.7 to 1.4 times their measured conductivities, but Cr₂O₃ at 3.4 times.", "The strongest bonds set the cubic forces' share, which says little of a loosely held atom.", "The carriers' medians are weighted by the heat that each mode carries, and that of the free path needn't be the product of the other two. These medians follow whichever modes still carry the heat, so more scattering can raise them.", "Branches are counted from the lowest at each wavevector.", "The phonons' mesh has 405 wavevectors, and a listed mode's share of the heat is that of all its equivalent wavevectors together. The modes nearest Γ also stand for the longer waves that the mesh misses, so their shares, and those of the lowest frequencies, depend on the mesh.", "Tunnelling between branches is in the conductivity, and is left out of the shares of the heat and of the medians.", "This cell is nearly made up of copies of a smaller one, whose branches it folds together, so tunnelling's share isn't settled. In our test, on structures that a learned potential relaxed and with its forces, practically pure MgO, Si and AlN in cells of 16 to 64 atoms got 11 to 25% less conductivity than in their own cells, and up to 22% of it counted as tunnelling, against under 1%.", "An element's sites are numbered in the order in which the structure lists them.", "The heat capacity and the diffusivity too are the vibrations' alone.", "Wavevectors q are in the reciprocal axes of the conventional cell.", "The remaining notes are on the crystal's structure and ground state.", "In our tests on oxides of divalent Mn or Ni, the gap in r²SCAN with a U was mostly too narrow, by up to 1.8 eV.", "r²SCAN+U can choose the wrong magnetic order, or give one to a crystal that really has none."], "caution": "Some of these results are doubtful; see the notes after them.", "structure": {"cell": {"a": 4.313, "c": 8.536}, "sites": [["Ca", "1a", 0, 0, 0], ["Mg", "1b", 0, 0, 0.5], ["Mg", "1d", 0.5, 0.5, 0.5], ["Mg", "4i", 0, 0.5, 0.2549], ["Ni", "1c", 0.5, 0.5, 0], ["O", "2e", 0, 0.5, 0.5], ["O", "2f", 0, 0.5, 0], ["O", "2g", 0, 0, 0.2647], ["O", "2h", 0.5, 0.5, 0.2506]], "relaxed_in": "r²SCAN+U (U = 2.4 eV on Ni)", "starting_structure": "a calculated one from the Materials Project"}, "values": {"conductivity_W_per_m_K": 7.7, "conductivity_by_axis_W_per_m_K": {"a": 8.0, "b": 8.0, "c": 7.0}, "isotopically_pure_conductivity_W_per_m_K": 7.7, "conductivity_in_100_nm_grains_W_per_m_K": 5.1, "conductivity_by_axis_within_one_100_nm_grain_W_per_m_K": {"a": 5.4, "b": 5.4, "c": 4.3}, "frequency_below_which_heat_is_carried_in_100_nm_grains_cm-1": {"50%": 135, "90%": 371}, "percent_of_heat_by_the_lowest_three_branches_in_100_nm_grains": 61, "lattice_thermal_diffusivity_mm2_per_s": 2.0, "isochoric_heat_capacity_MJ_per_m3_K": 3.89, "heat_carriers": {"median_free_path_nm": 40, "median_speed_km_per_s": 5.3, "median_lifetime_ps": 8.2, "percent_of_heat_capacity_that_carries_half_the_heat": 0.29}, "frequency_below_which_heat_is_carried_cm-1": {"50%": 94, "90%": 295}, "percent_of_heat_by_frequency_cm-1": {"0 to 50": 29, "50 to 100": 24, "100 to 150": 20, "150 to 200": 9, "200 to 250": 4, "250 to 300": 3, "300 to 350": 3, "350 to 400": 2, "400 to 450": 2, "over 450": 3}, "percent_of_heat_by_branch": {"1": 23, "2": 43, "3": 10, "4": 5, "5": 3, "6": 1, "7 to 48": 16}, "modes_that_carry_the_most_heat": [{"branch": 1, "at": "q = (1/9, 0, 0)", "equivalent_wavevectors": 4, "frequency_cm-1": 48, "speed_km_per_s": 5.4, "lifetime_ps": 48, "percent_of_heat": 10.5}, {"branch": 2, "at": "q = (1/9, 0, 0)", "equivalent_wavevectors": 4, "frequency_cm-1": 49, "speed_km_per_s": 5.5, "lifetime_ps": 40, "percent_of_heat": 9.1}, {"branch": 2, "at": "q = (1/9, 0, 1/5)", "equivalent_wavevectors": 8, "frequency_cm-1": 65, "speed_km_per_s": 5.5, "lifetime_ps": 24, "percent_of_heat": 8.6}, {"branch": 1, "at": "q = (0, 0, 1/5)", "equivalent_wavevectors": 2, "frequency_cm-1": 44, "speed_km_per_s": 5.6, "lifetime_ps": 49, "percent_of_heat": 4.9}, {"branch": 2, "at": "q = (0, 0, 1/5)", "equivalent_wavevectors": 2, "frequency_cm-1": 44, "speed_km_per_s": 5.6, "lifetime_ps": 49, "percent_of_heat": 4.9}, {"branch": 2, "at": "q = (1/9, 1/9, 0)", "equivalent_wavevectors": 4, "frequency_cm-1": 69, "speed_km_per_s": 5.6, "lifetime_ps": 21, "percent_of_heat": 4.2}, {"branch": 3, "at": "q = (1/9, 0, 1/5)", "equivalent_wavevectors": 8, "frequency_cm-1": 104, "speed_km_per_s": 8.4, "lifetime_ps": 2.9, "percent_of_heat": 2.5}, {"branch": 2, "at": "q = (2/9, 1/9, 0)", "equivalent_wavevectors": 8, "frequency_cm-1": 107, "speed_km_per_s": 5.3, "lifetime_ps": 9.1, "percent_of_heat": 2.4}], "heat_capacity_weighted_anharmonic_linewidth_percent_of_frequency": 4.1, "that_linewidth_without_four_phonon_scattering_percent": 2.5, "cubic_forces_at_classical_thermal_displacements_percent_of_harmonic": 19, "four_phonon_percent_of_heat_carrying_phonons_scattering": 12, "tunnelling_percent_of_conductivity": null}, "ground_state": {"method": "r²SCAN+U", "program": "dft", "energy_above_hull_meV_per_atom": 78, "magnetic_order": "antiferromagnetic"}, "notes_on_the_results": {"notes": ["The conductivity would be 18% higher without four-phonon scattering, and unchanged in the relaxation-time approximation.", "Our own correction for the longest sound waves, which phono3py's mesh samples poorly, gives 17% of the conductivity.", "The grains' walls are taken to scatter every phonon. The conductivity in grains includes 0.98 W/(m K) of tunnelling, which was calculated again with the walls' scattering added to the modes' widths. The values by axis within one grain include tunnelling.", "Tunnelling isn't calculated again for the mean values without four-phonon scattering and with one isotope of each element, but is held at 0.98 W/(m K).", "By the fitted force constants, the lowest optical mode at Γ is 169 cm⁻¹, moving the atoms mostly perpendicular to c, with 41% of its kinetic energy on Ni, 26% on Mg (11% on Mg2), 17% on O and 15% on Ca; and the lowest mode of the waves that double the cell, at Z, is 103 cm⁻¹, moving the atoms mostly perpendicular to c, with 38% of its kinetic energy on Ni, 23% on O (14% on O2), 22% on Ca and 17% on Mg (17% on Mg3). A mode can be low because its atoms are heavy, so these shares needn't show which atom is held most loosely.", "At 600 K its phonons are strongly damped. Heat then also shifts their frequencies, which is left out, and can change the value by a third or more.", "A separate calculation of its harmonic spectrum, by frozen waves, found no imaginary mode at its own wavevectors."]}, "run_times": {"this_property": ["Drawing of randomly displaced supercells: 3 s on 4 vCPUs (AMD EPYC).", "r²SCAN+U single point, 38 runs (spin-polarised): from 12 s (96 atoms, 4 k-points) to 3.8 min (160 atoms, 6 k-points) on 16 vCPUs, summing to 24 min.", "PBEsol+U single point (32 atoms, 32 k-points, spin-polarised): 13 s on 4 vCPUs (AMD EPYC).", "PBEsol+U single point (32 atoms, 147 k-points, spin-polarised): 8 s on 16 vCPUs (AMD EPYC).", "PBEsol+U relaxation (32 atoms, 32 k-points, spin-polarised, 5 steps): 10 s on 16 vCPUs (AMD EPYC).", "PBEsol+U single point with band energies, 2 runs (32 atoms, 147 k-points, spin-polarised): 10 s (bands at 14 k-points) and 15 s (bands at 40 k-points) on 16 vCPUs (AMD EPYC).", "PBEsol+U DFPT permittivity and Born charges with their ground state (32 atoms, 32 k-points, further k-points of its own for the field's response, spin-polarised): 46 s on 16 vCPUs (Intel Xeon).", "phono3py and FourPhonon, phonon Boltzmann transport with three-phonon scattering and randomly sampled four-phonon processes, after a fit of force constants to given forces (16 atoms, 405 three-phonon q-points): 1.8 min on 16 vCPUs (Intel Xeon).", "Together these used 7.4 vCPU-hours."]}}